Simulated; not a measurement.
{"step": "SiF3N(CH3)2* → SiF2N(CH3)2* + F*", "face": "HfSi(210)", "about": "Part of a network of reactions for the thermal atomic layer deposition of HfSi on itself. The slab was cut from the crystal at rev-vdW-DF2's lattice (a = 6.878, b = 3.778, c = 5.234 Å), and is 6.0 Å thick, with its lowest 42% of atoms held and Si outermost. In rev-vdW-DF2 it had the lowest surface energy of 39 endings of 9 low-index faces that aren't polar, each in its smallest cell, at chemical potentials midway between those of the film's equilibria with its two neighbouring solids. In rev-vdW-DF2's tests of this slab with Cl, CO and an adatom, a finer k-mesh than the energies' moved an energy of adsorption by up to 0.004 eV (0.2%), a wider cell (where the site was the same) by 0.009 eV (0.5%), and more held layers by 0.07 eV (4.1%), where the percentages are of those energies' mean size.", "method": "Plane-wave PAW DFT in our DFT code. rev-vdW-DF2 made the structures and vibrations, from starts that learned potentials proposed, and r²SCAN+rVV10, optB88-vdW and RPBE are single points on those structures. optB88-vdW is close kin to rev-vdW-DF2, so their agreement shows little, and RPBE has no dispersion, so it binds large fragments too weakly. A star marks what is adsorbed. Each fragment is alone in its cell on a clean face, where a film that grows is crowded and rough. Energies are electronic, with no zero-point energy unless they say so. The slab is Hf24Si24, with its lowest 20 atoms held, in a cell of 1.07 nm² by 22.5 Å, with a dipole correction. Its k-mesh is 2×2 shifted for structures and 3×3 for energies, which are extrapolated from a Gaussian smearing of 0.2 eV. Each energy had a search for lower electronic states. rev-vdW-DF2's also tested for a magnet, and the other methods have spin only where it found one. Wavenumbers are with the slab held still, so by the reduced mass the stretch of a bond to one of its atoms is too low, by up to about half where that atom is much the lighter. Reactants and products are each at their lowest found, and apart, from runs that aren't among those timed here. For a metal complex that any cycle doses, a whole silane, H2, O2, O3 and N2O, that is only among the forms in which it lands from the gas. Free molecules and solids were relaxed in rev-vdW-DF2 too, in cells and meshes of their own, and each method has one cutoff for them and the slab. Atoms count as bonded within 1.22 times the sum of their covalent radii plus 0.1 Å, and hollows of different stacking aren't told apart.", "search": "The learned potential PET-MAD began 18 scans and 40 guesses with the bonds half made, and refined the lowest. Another learned potential climbed from 32 copies of the lowest tops. DFT tried 3 of the lowest paths, and a lower one may exist. Moves between sites and conformers are taken to be faster than the step. One calculator jumped between all these structures, which is the likely cause of any warning on its trajectory's energy.", "known_errors": ["Against 15 barriers of small molecules on Ru, Rh, Ir and NiAl, derived from measurements (three are those of functionals that match molecular beams, one of them RPBE), the mean absolute error was 0.41 eV (46% of the mean size) in rev-vdW-DF2, 0.50 (55%) in r²SCAN+rVV10, 0.35 (39%) in optB88-vdW and 0.16 (18%) in RPBE. On average rev-vdW-DF2 put the 7 from the gas 0.56 eV (77%) too low, the 5 splittings on the surface 0.29 eV (31%) too low and the 3 recombinations 0.28 eV (22%) too high. In rev-vdW-DF2, 29 differences between them of over 0.2 eV (0.87 on average) were 58% off, and 86% had the right sign. So rev-vdW-DF2 missed our pass mark (0.2 eV and 25%, with differences under 50% off and 85% right in sign). RPBE met it. Trends between faces are barely tested. No measured case had a halogen, a precursor or a large ligand, or was on Mo or a silicide.", "A random 162 steps were searched again on PET-MAD alone, about three times as hard and from another seed. In rev-vdW-DF2 its top was over 0.1 eV lower (about 14% of a typical barrier) in 24, and that much higher in 11. Only 10 of the lower ones were converged saddles that lead to the products, and those were at most 0.5 eV lower.", "As a test of the program alone, VASP made r²SCAN+rVV10 single points on the same structures for 1099 steps of smaller fragments without spin. Its barriers differed from our DFT code's by a mean 0.004 eV (0.6% of their mean size), and by at most 0.03."], "outcome": "The top is a saddle that was converged on DFT's forces, with a negative curvature along its mode. DFT relaxations from its two sides gave the structures before and after it. Those could stop at 0.05 eV/Å, so either may be a shelf and no true minimum. It's the highest point of a path of several stages, not all of which DFT followed.", "top_above_the_reactants_eV": {"rev-vdW-DF2": 0.21, "r²SCAN+rVV10": 0.31, "optB88-vdW": 0.2, "RPBE": 0.42, "range": "0.22 eV, 77% of their mean size (0.11 eV without RPBE)"}, "top_above_the_free_molecule_eV": {"rev-vdW-DF2": -0.7, "r²SCAN+rVV10": -0.74, "optB88-vdW": -0.81, "RPBE": 0.58, "range": "1.39 eV, 196% of their mean size (0.11 eV without RPBE)", "signs": "differ, but only by RPBE's"}, "reaction_energy_eV": {"rev-vdW-DF2": -0.92, "r²SCAN+rVV10": -0.73, "optB88-vdW": -0.92, "RPBE": -0.79, "range": "0.19 eV, 23% of their mean size (0.19 eV without RPBE)", "signs": "agree"}, "rates": {"about": "By transition-state theory, at kT/h over the highest in free energy of the top and the two sides, with no tunnelling, diffusion or count of equivalent paths. Where two fragments meet, a constant is per site, and is to be multiplied by both coverages. The adsorbate's atoms vibrate harmonically on a rigid slab, with imaginary modes and those under 50 cm⁻¹ raised to that, which understates the entropy of what is loosely bound.", "°C": [200, 300, 400], "forward": {"rev-vdW-DF2_zero_point_change_to_the_top_eV": -0.03, "rev-vdW-DF2_prefactor_over_the_top_at_300_°C_per_s": "6.5e+11", "log10_rate_constant_per_s": {"rev-vdW-DF2": [9.8, 10.2, 10.4], "r²SCAN+rVV10": [8.7, 9.3, 9.7], "optB88-vdW": [9.9, 10.2, 10.5], "RPBE": [7.6, 8.4, 8.9], "range": [2.3, 1.8, 1.6], "range_without_RPBE": [1.2, 0.9, 0.8]}}, "backward": {"rev-vdW-DF2_zero_point_change_to_the_top_eV": 0.03, "rev-vdW-DF2_prefactor_over_the_top_at_300_°C_per_s": "1.4e+12", "log10_rate_constant_per_s": {"rev-vdW-DF2": [-0.2, 1.9, 3.4], "r²SCAN+rVV10": [0.6, 2.6, 4.0], "optB88-vdW": [-0.2, 2.0, 3.4], "RPBE": [-1.1, 1.2, 2.8], "range": [1.7, 1.4, 1.2], "range_without_RPBE": [0.8, 0.7, 0.6]}}, "from_the_gas": {"about": "Of an ideal gas that is trapped at every collision, and then either leaves or takes this step, on 15 sites a nm².", "collisions_per_site_and_s_at_10_Pa": [7100.0, 6500.0, 6000.0], "log10_chance_per_collision": {"rev-vdW-DF2": [0.0, -0.4, -1.0], "r²SCAN+rVV10": [0.0, -0.2, -0.7], "optB88-vdW": [0.0, -0.1, -0.3], "RPBE": [-12.7, -11.4, -10.5], "range": [12.7, 11.3, 10.2], "range_without_RPBE": [0.0, 0.3, 0.7]}}}, "in_rev-vdW-DF2": {"apart": {"SiF3N(CH3)2*": "N to 1 Hf", "SiF2N(CH3)2*": "N to 1 Hf; Si to 2 Hf; F to 1 Hf", "F*": "F to 1 Hf"}, "along_the_path": {"before": {"eV_against_the_top_on_the_structures_mesh": -0.1, "parting_Si10–F12_Å": 1.82, "bonded": "N to 1 Hf; Si to 1 Hf and 1 Si; F to 1 Hf"}, "top": {"eV_against_the_top_on_the_structures_mesh": 0.0, "parting_Si10–F12_Å": 2.37, "bonded": "N to 1 Hf; Si to 1 Hf and 1 Si; F to 1 Hf"}, "after": {"eV_against_the_top_on_the_structures_mesh": -0.03, "parting_Si10–F12_Å": 2.94, "bonded": "N to 1 Hf; Si to 1 Hf and 1 Si; F to 1 Hf"}}, "at_the_top": {"bonds_to_the_slab_Å": {"N5–Hf(s)": [2.41], "Si10–Si(s)": [2.32], "Si10–Hf(s)": [3.16], "F12–Hf(s)": [2.05]}, "own_bonds_Å": {"C1–N5": 1.5, "N5–C6": 1.49, "N5–Si10": 1.81, "Si10–F11": 1.63, "Si10–F13": 1.6}, "bader_charge_e": -1.0, "bader_charges_e": {"C1": 0.29, "N5": -1.43, "C6": 0.28, "Si10": 2.2, "F11": -0.86, "F12": -0.77, "F13": -0.84}, "work_function_eV": {"clean": 4.4, "with_it": 4.43}, "d_band_centre_of_the_bonded_atoms_when_clean_eV": 1.42, "largest_move_of_a_slab_atom_Å": 0.19, "wavenumbers_cm-1": "56i 52 76 107 124 162 168 177 213 227 244 269 322 340 351 418 431 491 604 781 861 888 995 1080 1092 1144 1210 1389 1416 1426 1433 1444 1454 2922 2926 2982 3000 3045 3076", "structure_Å": "C1 0.00 0.00 2.82; H2 1.09 -0.05 2.72; H3 -0.27 -0.02 3.89; H4 -0.35 0.94 2.38; N5 -0.59 -1.18 2.11; C6 0.03 -2.40 2.69; H7 -0.14 -2.43 3.78; H8 1.12 -2.37 2.50; H9 -0.39 -3.30 2.24; Si10 -2.40 -1.12 2.11; F11 -2.69 0.39 2.66; F12 -2.30 -3.34 1.29; F13 -3.00 -1.98 3.32; Hf(s) -0.35 -1.06 -0.29; Si(s) -3.29 -1.04 -0.03; Hf(s) -2.51 -3.66 -0.72"}}, "notes": ["SiF3N(CH3)2* is taken as it lands from the gas, with no full bond from its Si to the slab. A form with one may be much lower, and may be the one in which it lands on another face.", "In RPBE the reactant lies above the free molecule at this structure, so that method's rates here mean little."], "run_times": ["a search for a fragment's poses with the learned potential PET-MAD (61 atoms): 761 s on 16 vCPUs (Intel Xeon).", "a search for a step's saddles with the learned potential PET-MAD (61 atoms): 825 s on 16 vCPUs (Intel Xeon).", "rev-vdW-DF2 search for a saddle and its ends in our DFT code, with the learned potential PET-MAD choosing the steps (61 atoms): 1,943 s on 16 vCPUs (AMD EPYC).", "rev-vdW-DF2 relaxation of a slab in our DFT code (48 atoms): 69 s on 16 vCPUs (Intel Xeon).", "rev-vdW-DF2 single point on a slab in our DFT code, with a search for lower electronic states, 3 runs (48 to 61 atoms): 25 to 253 s each on 16 vCPUs (AMD EPYC, Intel Xeon).", "r²SCAN+rVV10 single point on a slab in our DFT code, with a search for lower electronic states, 2 runs (48 to 61 atoms): 90 to 781 s each on 16 vCPUs (AMD EPYC, Intel Xeon).", "optB88-vdW single point on a slab in our DFT code, with a search for lower electronic states, 2 runs (48 to 61 atoms): 50 to 130 s each on 16 vCPUs (AMD EPYC, Intel Xeon).", "RPBE single point on a slab in our DFT code, with a search for lower electronic states, 2 runs (48 to 61 atoms): 24 to 64 s each on 16 vCPUs (AMD EPYC, Intel Xeon).", "searches for saddles and their ends with a learned potential, and not DFT (61 atoms): 22 s on one shared H100.", "rev-vdW-DF2 force constants of an adsorbate by finite differences in our DFT code, 3 runs (61 atoms): 373 to 774 s each on 16 vCPUs (AMD EPYC)."]}